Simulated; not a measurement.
{"series": "A free film of monoclinic (P2₁/c) Hf0.5Zr0.5O2 with (001) faces, 2 layers of cations thick, bare", "what_changes": "the strain", "about": "These values are gathered from the members' own records, and the series may have further members that aren't given here. A pair of members is compared in the methods that have both. The methods disagree on it if two put it in opposite orders, each by more than any stated margin, and it's otherwise too close to tell if one is within that margin. Signs are counted likewise. A percentage is null where the mean size is within the margin. Agreement between methods doesn't show that they're right.", "quantities": [{"quantity": "the film's energy over the compound's usual crystal, in meV per cation", "methods_and_checks": ["Single points, in VASP unless another code is named, on r²SCAN+rVV10 structures that the learned potential PET-MAD searched, at 0 K with static nuclei. One-shot HSE06 is HSE06's energy and levels on r²SCAN+rVV10's orbitals, without self-consistency. r²SCAN+rVV10's bare surface energies, as means over Wulff shapes, against 17 measured on oxides, nearly all by calorimetry on powders: 28% off on average (our mark is 25%), and 7 are too large in size; the changes between them are 79% off (mark 50%), and 37 of 49 go the right way. This missed our marks. The measurements disagree too: monoclinic ZrO2 has 3.45 J/m² by its heat of solution (Radha et al., 2009), and 1.93 by that of adsorbing water (Drazin and Castro, 2015). r²SCAN+rVV10's shifts of the outer atoms, against 18 from diffraction on TiO2, Al2O3, MgO and ZnO: 64% off on average (our mark is 40%), and 12 are too large in size; 16 of 18 have the right sign. This missed our marks. A search with twice the effort, from another seed, found a lower form, by over 0.02 J/m², in 0 of 40 bare films that keep their phase. The largest gain was 0.00 J/m², or 0% of their mean surface energy. The records give the forms so found, but a film with no such start may have missed as much."], "members": [{"member": "at its crystal's own lattice", "note": "A film that we count as having left this phase is 0.45 J/m² lower in r²SCAN+rVV10. Any faces with which it leaves its phase are passed over, so its faces needn't be those that it has at other thicknesses.", "r²SCAN+rVV10": 1761.4, "r²SCAN": 1575.5, "PBEsol": 1503.0, "LDA": 1720.7, "one-shot HSE06": 1471.0, "HSE06": 1468.8}, {"member": "with its lattice free", "note": "It has left its phase, as it was cut.", "r²SCAN+rVV10": 883.1, "r²SCAN": 708.1, "PBEsol": 662.1, "LDA": 850.9, "one-shot HSE06": 586.7, "HSE06": 587.8}], "agreement": {"margin": 8.0, "all methods": {"on_each_member's_sign": {"agree": 2, "disagree": 0}, "on_each_pair's_order": {"agree": 1, "disagree": 0}}, "r²SCAN against r²SCAN+rVV10": {"on_each_member's_sign": {"agree": 2, "disagree": 0}, "on_each_pair's_order": {"agree": 1, "disagree": 0}, "mean_difference": -180.0, "mean_absolute_difference_as_percent_of_the_mean_size": 13.6, "mean_absolute_difference_in_changes_between_members_as_percent_of_their_mean_size": 1.2}, "PBEsol against r²SCAN+rVV10": {"on_each_member's_sign": {"agree": 2, "disagree": 0}, "on_each_pair's_order": {"agree": 1, "disagree": 0}, "mean_difference": -240.0, "mean_absolute_difference_as_percent_of_the_mean_size": 18.1, "mean_absolute_difference_in_changes_between_members_as_percent_of_their_mean_size": 4.3}, "LDA against r²SCAN+rVV10": {"on_each_member's_sign": {"agree": 2, "disagree": 0}, "on_each_pair's_order": {"agree": 1, "disagree": 0}, "mean_difference": -36.5, "mean_absolute_difference_as_percent_of_the_mean_size": 2.8, "mean_absolute_difference_in_changes_between_members_as_percent_of_their_mean_size": 1.0}, "one-shot HSE06 against r²SCAN+rVV10": {"on_each_member's_sign": {"agree": 2, "disagree": 0}, "on_each_pair's_order": {"agree": 1, "disagree": 0}, "mean_difference": -293.0, "mean_absolute_difference_as_percent_of_the_mean_size": 22.2, "mean_absolute_difference_in_changes_between_members_as_percent_of_their_mean_size": 0.7}, "HSE06 against r²SCAN+rVV10": {"on_each_member's_sign": {"agree": 2, "disagree": 0}, "on_each_pair's_order": {"agree": 1, "disagree": 0}, "mean_difference": -294.0, "mean_absolute_difference_as_percent_of_the_mean_size": 22.2, "mean_absolute_difference_in_changes_between_members_as_percent_of_their_mean_size": 0.3}}}, {"quantity": "the film's gap, in eV", "methods_and_checks": ["Single points, in VASP unless another code is named, on r²SCAN+rVV10 structures that the learned potential PET-MAD searched, at 0 K with static nuclei. One-shot HSE06 is HSE06's energy and levels on r²SCAN+rVV10's orbitals, without self-consistency. The crystals' ionisation energies in HSE06, one-shot or self-consistent, against 9 from photoemission on oxides and GaN: 7% off on average (our mark is 10%), and 3 are too large in size; the changes between them are 71% off (mark 50%), and 24 of 27 go the right way. This missed our marks. A search with twice the effort, from another seed, found a lower form, by over 0.02 J/m², in 0 of 40 bare films that keep their phase. The largest gain was 0.00 J/m², or 0% of their mean surface energy. The records give the forms so found, but a film with no such start may have missed as much. One-shot gaps are wider than self-consistent ones by 10% in TiO2, 32% in CeO2, and within 5% of them in our other compounds that had both."], "members": [{"member": "at its crystal's own lattice", "note": "A film that we count as having left this phase is 0.45 J/m² lower in r²SCAN+rVV10. Any faces with which it leaves its phase are passed over, so its faces needn't be those that it has at other thicknesses.", "r²SCAN+rVV10": 3.83, "one-shot HSE06": 5.0, "HSE06": 4.88}, {"member": "with its lattice free", "note": "It has left its phase, as it was cut.", "r²SCAN+rVV10": 5.31, "one-shot HSE06": 6.58, "HSE06": 6.47}], "agreement": {"margin": 0.05, "all methods": {"on_each_member's_sign": {"agree": 2, "disagree": 0}, "on_each_pair's_order": {"agree": 1, "disagree": 0}}, "one-shot HSE06 against r²SCAN+rVV10": {"on_each_member's_sign": {"agree": 2, "disagree": 0}, "on_each_pair's_order": {"agree": 1, "disagree": 0}, "mean_difference": 1.22, "mean_absolute_difference_as_percent_of_the_mean_size": 26.7, "mean_absolute_difference_in_changes_between_members_as_percent_of_their_mean_size": 6.8}, "HSE06 against r²SCAN+rVV10": {"on_each_member's_sign": {"agree": 2, "disagree": 0}, "on_each_pair's_order": {"agree": 1, "disagree": 0}, "mean_difference": 1.1, "mean_absolute_difference_as_percent_of_the_mean_size": 24.2, "mean_absolute_difference_in_changes_between_members_as_percent_of_their_mean_size": 7.4}}}]}